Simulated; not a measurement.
{"formula": "Rb5Br4F", "space_group": "I4", "property": "refractive index and optical absorption", "method": {"name": "r²SCAN+rVV10 by independent particles, moved to HSE06's gap, without excitons, local fields, phonons or spin–orbit coupling", "program": "dft", "known_error": "In our tests on 54 crystals with direct gaps over 1.2 eV, it missed the refractive index measured below the gap by 3% on average, while Abbe numbers were about a quarter too high, and absorption near the edge was often only half the measured."}, "notes": ["The onsets rest on HSE06's gap, which is too narrow in such halides, and leave out excitons, which lower a real edge and so take back part of that error. In our tests on five, that gap lay from 1.5 eV under the measured edge of absorption to 0.3 above it.", "The remaining notes are on the crystal's structure and ground state.", "The gap of a halide in r²SCAN+rVV10 is typically 25 to 35% too narrow, by our tests."], "caution": "Some of these results are doubtful; see the notes after them.", "structure": {"cell": {"a": 10.376, "c": 6.772}, "sites": [["Rb", "2a", 0, 0, 0], ["Rb", "8c", 0.0894, 0.2658, 0.4418], ["Br", "8c", 0.0884, 0.3023, 0.9394], ["F", "2a", 0, 0, 0.4033]], "relaxed_in": "r²SCAN+rVV10", "starting_structure": "a calculated one from the Alexandria database"}, "values": {"refractive_index_at_long_wavelengths": 1.58, "electronic_permittivity": 2.51, "refractive_index_at_589_nm": 1.6, "refractive_index_at_589_nm_by_polarisation": {"across c": 1.6, "along c": 1.61}, "birefringence_at_long_wavelengths": 0.0, "birefringence_at_589_nm": 0.0, "abbe_number": 41, "onset_of_direct_absorption_at_1_per_μm_eV": 5.51, "onset_above_band_gap_eV": 0.03, "onset_of_direct_absorption_at_10_per_μm_eV": 6.5, "direct_absorption_at_589_nm_per_μm": 0, "efficiency_of_an_ideal_solar_cell_0.5_μm_thick_by_direct_absorption_percent": 0.0}, "ground_state": {"method": "r²SCAN+rVV10", "program": "dft", "energy_above_hull_meV_per_atom": 46, "magnetic_order": "none"}, "notes_on_the_results": {"notes": ["Every transition is moved up by 0.70 eV, which makes the least direct gap 5.48 eV, as in HSE06. That is also its band gap.", "The transition across r²SCAN+rVV10's least direct gap, at Γ, is allowed: its Kane energy 2|p|²/m is 3.52 eV, as a mean over polarisations (5.3 across c and 0.00 along c). That is summed over the 2 transitions within about 0.03 eV of the lowest. Another strong transition lies only 0.06 eV higher, and isn't counted.", "The polarisations' onsets lie close together: their spread, from where one reaches 1 per μm to where all do, is 0.06 eV.", "Up to 12 eV, the mean ε₂, smoothed by 0.1 eV, has peaks of 3.4 at 8.3 eV and 3.3 at 10.5 eV.", "Spin–orbit coupling, which is left out, narrows the least direct gap by 0.16 eV, and may move the onsets by as much."]}, "run_times": {"this_property": ["HSE06 single point with band energies (10 atoms, 3×3×3 k-mesh, bands at 4 k-points): 24 s on 16 vCPUs (Intel Xeon).", "r²SCAN+rVV10 single point with independent-particle optics (10 atoms, 45 k-points, 102 bands, k·p interpolation between the k-points): 48 s on 4 vCPUs (Intel Xeon).", "r²SCAN+rVV10 single point with independent-particle optics (10 atoms, 45 k-points, 1 k-point for the optics, 34 empty bands): 63 s on 4 vCPUs (Intel Xeon).", "Together these used 14 vCPU-minutes."]}}